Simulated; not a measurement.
{"formula": "Ba2PdCuBi2", "space_group": "P-6m2", "property": "orbital make-up of the electronic states", "method": {"name": "r²SCAN+rVV10, with Löwdin's projections of the states", "program": "our DFT code", "known_error": "In our tests on 61 crystals, our DFT code and VASP agreed within 0.05 eV on a centre and 1 point on a share nine times in ten, but another choice of orbitals often changes a share by 10 to 60% of itself, and typically moves a centre by 0.1 eV, or by 0.3 for an early metal's d and 0.7 for a metal's p."}, "notes": ["Our DFT code projects the states on free atoms' orbitals, made orthogonal by Löwdin's method, and our own script averages over energy, so counts and shares are approximate.", "A shell's centre is the mean energy of the middle 80% of its filled states, over all its element's atoms, and its marks are the means around their 10% and 90% points. Its count includes its share of the bonds, so a formally empty shell has one too.", "Energies are from the Fermi level, and states are counted down to −12 eV, or −17 for Ba 5p, Bi 6s and Bi 6p. A shell may have gaps between its marks, so its centre is a mean and needn't be a level. Weight in a distant band can pull a mark far out, and the centre too.", "Densities of states are of both spins, and are converged to about 5%, except beside narrow peaks and in dips. Those at the Fermi level are averaged over about 0.1 eV, so beside a steep edge they take in its tail.", "The rest of the states lies in shells that aren't named, such as most elements' outer s, or in no orbital, as between the atoms. Most metals' empty p shells aren't projected on, so their neighbours' counts and shares take in part of that weight.", "The empty d shell of Ba is projected on for the shares, and not for the counts.", "The d shell of Ba is wide enough to take in part of the neighbours' states, so its weight at the Fermi level can be too high.", "These states are calculated without spin–orbit coupling, which would split Ba 5p and Bi 6p."], "structure": {"cell": {"a": 4.685, "c": 9.732}, "sites": [["Ba", "2g", 0, 0, 0.2456], ["Pd", "1c", "1/3", "2/3", 0], ["Cu", "1f", "2/3", "1/3", 0.5], ["Bi", "1d", "1/3", "2/3", 0.5], ["Bi", "1e", "2/3", "1/3", 0]], "relaxed_in": "r²SCAN+rVV10", "starting_structure": "a calculated one from the Open Quantum Materials Database"}, "values": {"filled_shells": {"Ba 5p": {"electrons_per_atom": 6.0, "centre_eV": -13.48, "lower_mark_eV": -13.7, "upper_mark_eV": -13.1}, "Pd 4d": {"electrons_per_atom": 9.5, "centre_eV": -2.37, "lower_mark_eV": -3.4, "upper_mark_eV": -1.2}, "Cu 3d": {"electrons_per_atom": 9.8, "centre_eV": -2.47, "lower_mark_eV": -3.0, "upper_mark_eV": -1.8}, "Bi 6s": {"electrons_per_atom": 1.8, "centre_eV": -10.45, "lower_mark_eV": -11.1, "upper_mark_eV": -8.1}, "Bi 6p": {"electrons_per_atom": 4.4, "centre_eV": -1.92, "lower_mark_eV": -3.9, "upper_mark_eV": -0.4}}, "states_at_the_fermi_level_per_eV_per_atom": 0.25, "mean_states_per_eV_per_atom_in_ranges_from_the_fermi_level": {"−1.5 to 0 eV": 0.79, "−0.3 to 0 eV": 0.71, "0 to 0.3 eV": 0.23, "0 to 1.5 eV": 0.3}, "shares_at_the_fermi_level_percent": {"Bi 6p": 51, "Ba 5d": 18, "Pd 4d": 15, "Cu 3d": 7, "Bi 6s": 1, "the rest": 7}, "states_at_the_fermi_level_per_eV_per_atom_of_its_element": {"Ba 5d": 0.14, "Pd 4d": 0.23, "Cu 3d": 0.1, "Bi 6s": 0.011, "Bi 6p": 0.39}}, "ground_state": {"method": "r²SCAN+rVV10", "program": "our DFT code", "energy_above_hull_meV_per_atom": 44, "magnetic_order": "none"}, "notes_on_the_results": {"notes": ["Within 1.5 eV of the Fermi level the density of states, per eV and atom and averaged over about 0.1 eV, is highest (1.00) at −0.70 eV. Within 1.5 eV of the Fermi level it is lowest (0.099) at +0.75 eV.", "The remaining notes are on the crystal's structure and ground state.", "Spin–orbit coupling takes the ground state's density of states at the Fermi level from 0.25 to 0.33 per eV per atom."]}, "run_times": {"this_property": ["Our DFT code, r²SCAN+rVV10 single point with density of states, 2 runs (6 atoms, 324 k-points, 1,792-point k-mesh for the density of states): 15 to 20 s each on 16 vCPUs (AMD EPYC).", "Of these, the runs added for the analysis of the shells (methods run: r²SCAN+rVV10) used 5.3 vCPU-minutes.", "Of these, the runs added for the analysis of the Fermi level (methods run: r²SCAN+rVV10) used 4.0 vCPU-minutes.", "A calculation may also rest on runs that weren't added for it."]}}